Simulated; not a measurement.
{"formula": "Mn5Si3O12", "space_group": "I4_1/acd", "property": "the elastic constants, and the bulk, shear and Young's moduli", "method": {"name": "small strains, starting from the crystal as relaxed in BEEF-vdW", "program": "VASP 6.6.1", "run_in": "BEEF-vdW", "as_run": ["VASP strained the relaxed crystal, in BEEF-vdW."], "in_general": "The cell is strained slightly along each independent direction, its atoms are relaxed, and the elastic constants are read from the stresses, in the ground state's own method and magnetic order. The moduli are Hill's means for a dense polycrystal at 0 K. They say how a perfect crystal gives at first, and nothing of when it yields or breaks. Our DFT code, VASP or ABINIT gives the forces and stresses, and our own scripts fit the constants to them. Outside our DFT code they also relax the atoms, and they correct VASP's stress for its cutoff."}, "notes": ["VASP strained the relaxed crystal, in BEEF-vdW."], "structure": {"origin_choice": 2, "cell": {"a": 12.154, "c": 11.62}, "sites": [["Mn", "8b", 0, 0.25, 0.125], ["Mn", "16c", 0, 0, 0], ["Mn", "16e", 0.128, 0, 0.25], ["Si", "8a", 0, 0.25, 0.375], ["Si", "16e", 0.3743, 0, 0.25], ["O", "32g", 0.0362, 0.0468, 0.6531], ["O", "32g", 0.0536, 0.1604, 0.9669], ["O", "32g", 0.1586, 0.0387, 0.4463]], "relaxed_in": "BEEF-vdW", "starting_structure": "a measured one from the Crystallography Open Database"}, "values": {"bulk_modulus_in_GPa": null, "shear_modulus_in_GPa": null, "Young's_modulus_in_GPa": null}, "notes_on_the_results": {"notes": ["Stiffness: no result. A strained cell's calculation didn't finish."]}, "run_times": {"this_calculation": ["The learned potential PET-OMat, finite-difference Hessian to precondition DFT's relaxation (80 atoms): 65 s on 4 vCPUs (AMD EPYC).", "VASP, BEEF-vdW relaxation in a fixed cell for the elastic constants, unfinished (80 atoms, 5×5×5 k-mesh, spin-polarised): 20 h on 32 vCPUs (AMD EPYC).", "Together these used 640 vCPU-hours."]}}